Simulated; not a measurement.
{"formula": "VRhPt4", "space_group": "Cmc2_1", "property": "magnetic ground state among collinear orders", "method": {"name": "r²SCAN", "program": "dft", "known_error": "On metals of V to Ni other than oxides and halides in our tests, it told rightly whether a magnet has a net moment or is an antiferromagnet in 82 of 96, made strong magnets' net moments 14% too large on average, and gave moments to 13 of 22 that have no magnetic order. Its competing phases and elements may have used any of our builds. Put on one zero, their energies agreed within 0.13 meV per atom in nine of ten, but about one magnetic run in fifty ended in another state."}, "notes": ["The moments are spins alone, and a site's is that within a sphere whose radius is about 0.4 of its atom's shortest bond.", "A label such as Pt1 counts that element's sites, in the structure's order.", "The values with spin–orbit coupling rest on a further run, with no atom moved and the spins started along c. All the others leave it out.", "The polarisation is averaged over about 0.1 eV.", "Moments that are too large can reverse the polarisation's sign, as they do in iron.", "In our tests r²SCAN made most magnetic metals' net moments too large, a few by over half. A weak moment can be several times too large, and even a large one may not be real."], "caution": "Some of these results are doubtful; see the notes after them.", "values": {"magnetic_order": "ferrimagnetic", "kind_of_order_is_decided_in_this_method": false, "net_moment_μB_per_formula_unit": 0.05, "magnetisation_T": 0.007, "site_moments_μB": {"V": 0.62, "Rh": -0.31, "Pt1": -0.08, "Pt2": -0.08, "Pt3": -0.1, "Pt4": -0.09}, "spin_polarisation_at_fermi_level_percent": 6, "with_spin_orbit": {"sizes_of_spin_moments_μB": {"V": 0.41, "Rh": 0.19}, "net_spin_moment_μB_per_formula_unit": 0.06}, "without_it_on_the_same_k_points": {"sizes_of_spin_moments_μB": {"V": 0.63, "Rh": 0.33}, "net_spin_moment_μB_per_formula_unit": 0.01}, "list_of_orders": [{"order": "the ground state's order (spins opposed in all of the Rh–V pairs at 2.65 Å and none of the V–V pairs at 3.83 Å)", "energy_meV_per_magnetic_atom": 0}, {"order": "spins opposed in all of the V–V pairs at 3.83 Å (no moment on Rh)", "energy_meV_per_magnetic_atom": 1.4}, {"order": "spins opposed in all of the V–V pairs at 3.83 Å (0.1 μB on Rh)", "energy_meV_per_magnetic_atom": 1.4}]}, "structure": {"cell": {"a": 3.831, "b": 11.724, "c": 7.797}, "sites": [["V", "4a", 0, 0.1709, 0], ["Rh", "4a", 0, 0.3321, 0.2646], ["Pt", "4a", 0, 0.0021, 0.7574], ["Pt", "4a", 0, 0.173, 0.5077], ["Pt", "4a", 0, 0.3308, 0.7517], ["Pt", "4a", 0, 0.4956, 0.5075]], "relaxed_in": "r²SCAN", "starting_structure": "a calculated one from the Alexandria database"}, "ground_state": {"method": "r²SCAN", "program": "dft", "energy_above_hull_meV_per_atom": 12}, "notes_on_the_results": {"notes": ["Another order lies about as low in the rougher runs, and the net moment is small, so the kind of order isn't decided.", "By their coarse meshes of k-points, the list's energies can be several meV off.", "The sites' moments are largely cancelled by an opposed spin that is spread over the other atoms and between them. DFT often gives a metal weak moments that the real one lacks, so this one's may not be real.", "This is the lowest state found from 15 collinear starts. The list's distances and energies, per V, are from rougher runs with fewer k-points, on the structure relaxed from parallel spins. Some spins of a parallel start turned over by themselves, so there is no relaxed parallel state to compare with. The list leaves out the state without moments, which lies at +1.9."]}}